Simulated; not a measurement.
{"formula": "MoCoP2", "space_group": "Pnma", "property": "electric field gradients and quadrupole couplings", "method": {"name": "r²SCAN", "program": "dft", "known_error": "In our tests on 74 crystals, 83 quadrupole couplings of various elements lay typically 10% from the measured ones, and within 25% four times in five, though small ones can be far off."}, "notes": ["The gradients are for atoms at rest. Vzz is the tensor's principal value of largest size. A coupling is the size of eQVzz/h, for the isotope's tabulated quadrupole moment Q (Stone, IAEA, INDC(NDS)-0833, 2021). A site's number counts its element's sites in the structure's order.", "The remaining notes are on the crystal's structure and ground state.", "r²SCAN puts the magnetic metals Cr, Fe and Co too low in energy beside many of their compounds, so one that has been made can seem unstable, most of all where that element is among its competing phases."], "caution": "Some of these results are doubtful; see the notes after them.", "values": {"sites": {"Mo": {"Vzz_1e21_V_per_m2": 3.58, "asymmetry": 1.0, "isotope": "95Mo", "quadrupole_coupling_size_MHz": 1.9, "highest_NQR_line_MHz": 0.503}, "Co": {"Vzz_1e21_V_per_m2": -1.57, "asymmetry": 0.48, "Vzz_axis": "at 62° to its shortest bond (to P)", "isotope": "59Co", "quadrupole_coupling_size_MHz": 15.9, "highest_NQR_line_MHz": 3.33}, "P1": {"Vzz_1e21_V_per_m2": -2.78, "asymmetry": 0.54}, "P2": {"Vzz_1e21_V_per_m2": -4.31, "asymmetry": 0.99}}}, "structure": {"cell": {"a": 5.281, "b": 3.244, "c": 11.871}, "sites": [["Mo", "4c", 0.0095, 0.25, 0.169], ["Co", "4c", 0.0065, 0.25, 0.4126], ["P", "4c", 0.1398, 0.25, 0.6899], ["P", "4c", 0.2002, 0.25, 0.9636]], "relaxed_in": "r²SCAN", "starting_structure": "a calculated one from the Alexandria database"}, "ground_state": {"method": "r²SCAN", "program": "dft", "energy_above_hull_meV_per_atom": 32, "magnetic_order": "none"}, "notes_on_the_results": {"notes": ["By Löwdin's projections, Co's d orbitals hold 8.03 electrons, and dxy + dx²−y² − (dxz + dyz)/2 − dz² is −0.07, with z along the axis of Vzz. These counts move charge from anions to cations, so they compare only between sites with like neighbours, and to about 0.03 electron. A positive imbalance makes Vzz more positive, but uneven p orbitals, which aren't counted, often outweigh it.", "At Mo, P1 and P2, a coarser mesh of k-points may change the gradient by up to a quarter, or by 0.04 × 10²¹ V/m² where it is small.", "Where the asymmetry is near 1, Vzz's sign and axis say little.", "The remaining notes are on the crystal's structure and ground state.", "The crystal lies 32 meV per atom above another structure of this formula, one from the Materials Project in space group P6_3/mmc."]}, "run_times": {"this_property": ["r²SCAN single point with electric field gradients, 2 runs (16 atoms): 17 s (420 k-points) and 34 s (936 k-points) on 16 vCPUs (Intel Xeon).", "r²SCAN single point (16 atoms, 420 k-points): 29 s on 16 vCPUs (Intel Xeon).", "Together these used 21 vCPU-minutes."]}}